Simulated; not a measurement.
{"formula": "Tl2Te3", "space_group": "Cc", "property": "relaxed structure and ground state", "method": {"name": "optB86b-vdW", "program": "VASP 6.6.1", "in_general": "The crystal is relaxed with density functional theory in VASP, a plane-wave PAW code, using optB86b-vdW, a nonlocal van der Waals functional, with spin. DFT starts from a learned potential's guess (PET-MAD or PET-OMat) where that lies near the starting structure, and from the starting structure too where the guess goes far. A few collinear magnetic orders are tried wherever a moment survives, and the relaxation keeps the starting symmetry unless such an order lowers it. All this is at 0 K, for perfectly ordered crystals, without zero-point energy, spin–orbit coupling or a Hubbard U. VASP gives the energies, forces and stresses, and our own optimiser moves the atoms and the cell, with the stress corrected for the finite cutoff.", "caveats": ["Spin–orbit coupling, which is left out, may narrow or close this gap. In our tests on 202 insulators with thallium, pooled over methods from PBE and r²SCAN to hybrids and G₀W₀, it took 0.15 eV off the gap in the median, and up to 1.0."]}, "values": {"volume_Å3_per_atom": 34.71, "density_g_per_cm3": 7.57, "formation_energy_eV_per_atom": -0.14, "band_gap_eV": 0.28, "least_direct_gap_eV": 0.6, "magnetic_order": "none"}, "structure": {"cell": {"a": 11.952, "b": 6.71, "c": 10.284, "beta": 122.68}, "sites": [["Tl", "4a", 0, 0.0169, 0], ["Tl", "4a", 0.0738, 0.4169, 0.7386], ["Te", "4a", 0.2624, 0.2288, 0.5172], ["Te", "4a", 0.2834, 0.351, 0.1366], ["Te", "4a", 0.3278, 0.0491, 0.8064]], "relaxed_in": "optB86b-vdW", "starting_structure": "a calculated one from the Materials Project", "before_relaxation": {"space_group": "Cc", "cell": {"a": 12.097, "b": 6.817, "c": 10.457, "beta": 122.33}, "sites": [["Tl", "4a", 0, 0.005, 0], ["Tl", "4a", 0.0784, 0.4161, 0.7489], ["Te", "4a", 0.2714, 0.2302, 0.5261], ["Te", "4a", 0.2907, 0.3603, 0.1401], ["Te", "4a", 0.3293, 0.0441, 0.7971]]}}, "notes_on_the_results": {"notes": ["Relaxed Tl₂Te₃: space group Cc, 10 atoms in the primitive cell, 34.71 Å³ per atom, 7.57 g/cm³", "Neighbours: Tl1 has 7 Te at 3.32 to 3.72 Å and 1 Tl at 3.60 Å [1 more Te at 4.07 Å]. Tl2 has 8 Te at 3.46 to 3.79 Å and 1 Tl at 3.60 Å [1 more Te at 4.17 Å]. Te1 has 3 Te (1 at 2.90, 1 at 3.03 and 1 at 3.26 Å) and 4 Tl (1 at 3.40, 2 at 3.46 and 1 at 3.78 Å). Te2 has 2 Te at 3.03 and 3.09 Å and 6 Tl at 3.32 to 3.72 Å. Te3 has 3 Te (1 at 2.90, 1 at 3.09 and 1 at 3.26 Å) and 5 Tl at 3.48 to 3.79 Å.", "DFT ends in this structure from the starting structure. From a learned potential's guess it ends instead in another form, with space group Immm and 34.08 Å³ per atom, which is 33 meV per atom lower.", "Written out, that form is {\"group\": \"Immm\", \"cell\": {\"a\": 4.322, \"b\": 8.273, \"c\": 9.529}, \"sites\": [[\"Tl\", \"4i\", 0, 0, 0.2936], [\"Te\", \"2b\", 0, 0.5, 0.5], [\"Te\", \"4g\", 0, 0.2636, 0]]}", "Neighbours in that form: Tl has 8 Te (4 at 3.52, 2 at 3.54 and 2 at 3.55 Å). Te1 has 4 Te at 3.07 Å and 4 Tl at 3.54 Å. Te2 has 2 Te at 3.07 Å (89° apart) and 6 Tl (4 at 3.52 and 2 at 3.55 Å). The shortest Tl–Tl distance is 3.93 Å.", "What follows is of the first structure, and not of that form.", "Formation energy: −0.140 eV per atom, from hcp Tl (space group P6_3/mmc) and trigonal Te (space group P3_121).", "Magnetism: no moments survive from a start with parallel spins.", "Band gap (optB86b-vdW): 0.28 eV, indirect, from a point near k = (0.42, 0, −0.59) to a point near k = (0, 0.43, 0). The least direct gap is 0.60 eV, at a point near k = (0.17, 0.54, −0.03). Spin–orbit coupling, which is left out, may narrow or close this gap. In our tests on 202 insulators with thallium, pooled over methods from PBE and r²SCAN to hybrids and G₀W₀, it took 0.15 eV off the gap in the median, and up to 1.0. Here k is in the reciprocal axes of the conventional cell."]}, "run_times": {"this_calculation": ["VASP, optB86b-vdW single point, 2 runs (10 atoms, spin-polarised, light settings): 44 s (15 k-points) and 57 s (12 k-points) on 16 vCPUs (Intel Xeon).", "The learned potential PET-OMat, finite-difference Hessian to precondition DFT's relaxation, 7 runs (10 atoms): 7 to 9 s each on 4 vCPUs (Intel Xeon), summing to 57 s.", "VASP, optB86b-vdW relaxation, 7 runs (10 atoms): from 2.9 min (12 k-points, 6 steps) to 22 min (36 k-points, 17 steps) on 16 vCPUs (Intel Xeon), summing to 68 min.", "VASP, optB86b-vdW single point with band energies (10 atoms, 60 k-points, bands at 256 k-points): 5.8 min on 16 vCPUs (Intel Xeon).", "Together these used 20 vCPU-hours."]}}